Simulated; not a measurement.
{"formula": "AgPdO(PO4)", "space_group": "P-1", "property": "relaxed structure and formation energy", "method": {"name": "r²SCAN", "program": "dft", "known_error": "On oxides and halides in our tests, it missed measured formation enthalpies by 0.07 eV per atom and volumes by 1% on average. Its competing phases and elements may have used any of our builds. Put on one zero, their energies agreed within 0.13 meV per atom in nine of ten, but about one magnetic run in fifty ended in another state."}, "notes": ["A learned potential took the relaxation's first steps, and DFT finished it. No distortion of lower symmetry was looked for, except any that an order of spins or orbitals brings, so the crystal may be unstable against one.", "The hull is built from a list of measured and predicted phases of these elements, in the same method. Most of those were relaxed by a learned potential and then loosely by DFT, which in a few left the potential's cell as it was.", "In our tests the cohesive energies of 22 transition metals missed by 0.4 eV per atom on average, and a compound carries its elements' errors in proportion.", "A label such as Pd1 counts that element's sites, in the structure's order.", "Our list of phases has no other structure of this formula, so none was compared.", "Its gap is called direct or indirect in the zone of the magnetic cell, which is twice as large as the crystal's primitive cell and folds its bands.", "r²SCAN can choose the wrong magnetic order, or give one to a crystal that really has none."], "caution": "Some of these results are doubtful; see the notes after them.", "values": {"formation_energy_eV_per_atom": -1.207, "energy_above_hull_meV_per_atom": 44, "cohesive_energy_eV_per_atom": 4.28, "band_gap_eV": 0.26, "gap_is_direct": false, "least_direct_gap_eV": 0.31, "density_g_per_cm3": 5.71, "volume_Å3_per_atom": 11.83, "magnetic_order": "antiferromagnetic", "kind_of_order_is_decided_in_this_method": true, "net_moment_μB_per_formula_unit": 0.0, "dimensions_of_bonding": 3, "is_polar": false, "nearest_neighbours_Å": {"P–O": 1.53, "Pd–O": 1.91, "Ag–O": 2.14}, "neighbours": {"Ag": "7 O at 2.14 to 2.80 Å [2 more O at 3.15 to 3.23 Å]", "Pd1": "6 O (2 at 1.97 and 4 at 2.03 Å) [PdO₆ octahedron, angles 87 to 93°]", "Pd2": "6 O (2 at 1.91, 2 at 2.06 and 2 at 2.31 Å)", "P": "4 O at 1.53 to 1.57 Å", "O1": "1 P at 1.57 Å, 1 Pd at 2.03 Å (P–O–Pd 125°) and 2 Ag at 2.47 and 2.80 Å", "O2": "2 Pd at 1.91 and 1.97 Å and 1 Ag at 2.14 Å", "O3": "1 P at 1.53 Å, 1 Ag at 2.30 Å and 1 Pd at 2.31 Å", "O4": "1 P at 1.54 Å, 1 Pd at 2.06 Å (P–O–Pd 129°) and 2 Ag at 2.58 and 2.68 Å", "O5": "1 P at 1.56 Å, 1 Pd at 2.03 Å (P–O–Pd 137°) and 1 Ag at 2.62 Å"}, "shortest_distances_of_other_pairs_Å": {"Ag–P": 3.04, "Ag–Pd": 3.33, "Pd–Pd": 3.53}, "lowest_mixture_of_other_formulas": [{"formula": "Ag3P2O7", "space_group": "C2/c", "share_of_atoms": 0.375, "formation_energy_eV_per_atom": -1.503, "structure_is_from": "OQMD"}, {"formula": "AgPd3O6", "space_group": "Cmmm", "share_of_atoms": 0.312, "formation_energy_eV_per_atom": -0.489, "structure_is_from": "OQMD"}, {"formula": "PdP2O7", "space_group": "P2_1/c", "share_of_atoms": 0.312, "formation_energy_eV_per_atom": -1.712, "structure_is_by_analogy": true}], "energy_above_that_mixture_meV_per_atom": 44}, "structure": {"cell": {"a": 5.337, "b": 5.7, "c": 7.068, "alpha": 105.01, "beta": 105.74, "gamma": 103.17}, "sites": [["Ag", "2i", 0.3351, 0.6615, 0.2672], ["Pd", "1a", 0, 0, 0], ["Pd", "1b", 0, 0, 0.5], ["P", "2i", 0.3239, 0.6989, 0.7619], ["O", "2i", 0.1035, 0.6916, 0.871], ["O", "2i", 0.1202, 0.9361, 0.2655], ["O", "2i", 0.2633, 0.4266, 0.6145], ["O", "2i", 0.3219, 0.8918, 0.6453], ["O", "2i", 0.3878, 0.2295, 0.0675]], "relaxed_in": "r²SCAN", "before_relaxation": {"source": "a calculated one from the Alexandria database", "space_group": "C2/c", "cell": {"a": 7.016, "b": 8.729, "c": 7.216, "beta": 115.41}, "sites": [["Ag", "4e", 0, 0.3372, 0.25], ["Pd", "4a", 0, 0, 0], ["P", "4e", 0, 0.6839, 0.25], ["O", "4e", 0, 0.0918, 0.25], ["O", "8f", 0.1015, 0.2154, 0.6367], ["O", "8f", 0.1716, 0.4267, 0.9024]]}}, "notes_on_the_results": {"notes": ["The crystal's relaxation began in space group C2/c with 16 atoms in the primitive cell, and didn't keep that symmetry.", "Through its 7 O, Ag shares edges with 2 Ag, 4 Pd and 1 P, and corners with 4 P. Through its 6 O, each Pd shares edges with 4 Ag, and corners with 2 Pd (Pd–O–Pd 131°) and 4 P. Through its 4 O, P shares an edge with 1 Ag, and corners with 4 Ag and 4 Pd.", "The formation energy is relative to fcc Ag, fcc Pd (ferromagnetic in r²SCAN, unlike the real metal; the moments lower that metal by about 10 meV per Pd atom), black P (measured enthalpies usually start from red P or else from white P, which lies higher) and O₂ molecules.", "Without a U, the gap in r²SCAN of a compound with moments on an open d shell can be several times too narrow."]}, "run_times": {"relaxation_and_ground_state": ["The learned potential PET-MAD, first guess at the structure, which DFT may not use (16 atoms): 10 s on 4 vCPUs (Intel Xeon).", "r²SCAN single point (16 atoms, 63 k-points, spin-polarised): 22 s on 4 vCPUs (AMD EPYC).", "r²SCAN relaxation, 7 runs: from 18 s (16 atoms, 245 k-points, 7 steps) to 2.5 min (32 atoms, 64 k-points, spin-polarised, 9 steps) on 16 vCPUs (AMD EPYC), summing to 10 min.", "r²SCAN single point (16 atoms, 160 k-points, light settings): 16 s on 4 vCPUs (AMD EPYC).", "r²SCAN single point, 22 runs (spin-polarised): from 9 s (16 atoms, 180 k-points, light settings) to 2.4 min (64 atoms, 192 k-points) on 16 vCPUs (AMD EPYC), summing to 15 min.", "r²SCAN single point with band energies, 3 runs (32 atoms, 384 k-points, spin-polarised): from 2.0 min (bands at 15 k-points) to 3.2 min (bands at 226 k-points) on 16 vCPUs (AMD EPYC), summing to 7.8 min.", "Together these used 9.0 vCPU-hours."]}}